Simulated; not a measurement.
{"formula": "Li2BeSiO4", "space_group": "C222_1", "property": "orbital make-up of the electronic states", "method": {"name": "r²SCAN, with Löwdin's projections of the states", "program": "our DFT code", "known_error": "In our tests on 61 crystals, our DFT code and VASP agreed within 0.05 eV on a centre and 1 point on a share nine times in ten, but another choice of orbitals often changes a share by 10 to 60% of itself, and typically moves a centre by 0.1 eV, or by 0.3 for an early metal's d and 0.7 for a metal's p."}, "notes": ["Our DFT code projects the states on free atoms' orbitals, made orthogonal by Löwdin's method, and our own script averages over energy, so counts and shares are approximate.", "A shell's centre is the mean energy of the middle 80% of its filled states, over all its element's atoms, and its marks are the means around their 10% and 90% points. Its count includes its share of the bonds, so a formally empty shell has one too.", "What a shell has below the lowest energy that is counted, as in the 2s bands of N, O and F, is left out, so its count can be short.", "Energies are from the valence-band top, and states are counted down to −12 eV. A shell may have gaps between its marks, so its centre is a mean and needn't be a level. Weight in a distant band can pull a mark far out, and the centre too.", "The shares of the highest filled and the lowest empty state are means over any states that are degenerate with them. Those within 0.3 eV can differ, since a flatter band nearby can outweigh that state.", "The remaining notes are on the crystal's structure and ground state.", "A real form can lie above another if it is made at high pressure or temperature. DFT can also misrank two forms, as r²SCAN puts rutile above anatase, and hcp Co above bcc.", "The gap in r²SCAN is typically 20 to 30% too narrow, by our tests."], "caution": "Some of these results are doubtful; see the notes after them.", "values": {"filled_shells": {"Si 3p": {"electrons_per_atom": 0.9, "centre_eV": -3.98, "lower_mark_eV": -5.0, "upper_mark_eV": -2.1}, "O 2p": {"electrons_per_atom": 5.2, "centre_eV": -2.32, "lower_mark_eV": -5.1, "upper_mark_eV": -0.6}}, "shares_within_0.3_eV_of_the_valence_band_top_percent": {"O 2p": 98, "the rest": 2}, "shares_within_0.3_eV_of_the_conduction_band_bottom_percent": {"O 2p": 3, "the rest": 96}, "shares_of_the_highest_filled_state_percent": {"O 2p": 98, "the rest": 1}, "shares_of_the_lowest_empty_state_percent": {"O 2p": 1, "the rest": 98}}, "structure": {"cell": {"a": 6.842, "b": 6.903, "c": 6.091}, "sites": [["Li", "4a", 0.1819, 0, 0], ["Li", "4b", 0, 0.3035, 0.25], ["Be", "4a", 0.8193, 0, 0], ["Si", "4b", 0, 0.68, 0.25], ["O", "8c", 0.0307, 0.1861, 0.5332], ["O", "8c", 0.1868, 0.466, 0.7808]], "relaxed_in": "r²SCAN", "starting_structure": "a calculated one from the Materials Project"}, "ground_state": {"method": "r²SCAN", "program": "our DFT code", "energy_above_hull_meV_per_atom": 7, "magnetic_order": "none"}, "notes_on_the_results": {"notes": ["The rest of the states lies in shells that aren't named, such as most elements' outer s, or in no orbital, as between the atoms. At the conduction-band bottom it is so large that the named shells are a poor description. Most metals' empty p shells aren't projected on, so their neighbours' counts and shares take in part of that weight.", "The remaining notes are on the crystal's structure and ground state.", "The crystal lies 7 meV per atom above another structure of this formula, one from the Materials Project in space group Pc."]}, "run_times": {"this_property": ["Our DFT code, r²SCAN single point with density of states (16 atoms, 100 k-points, 1,296-point k-mesh for the density of states): 19 s on 16 vCPUs (AMD EPYC)."]}}